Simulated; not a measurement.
{"material": "amorphous Ta₈₄Zr₁₆ oxide", "family": "optical oxide films and glasses", "design": {"base": "Ta", "second": "Zr", "second_percent": 16, "third": null, "third_percent": 0, "fourth": null, "fourth_percent": 0}, "nominal_atomic_percent": {"O": 70.76, "Ta": 24.56, "Zr": 4.68}, "method": "The learned potential PET-MAD-S 1.6 cooled 6 melts of about 98 atoms (starting temperature 4200 to 4500 K) at 92 to 99 K/ps, with its pressure corrected to DFT's, to 45% of their starting temperature, and then to 300 K in a few ps. r²SCAN+rVV10 then relaxed each glass's atoms and volume at 0 K. Springs kept the hot anions from pairing. So fast a quench leaves more disorder than a real glass has, and the composition may really crystallise or unmix. VASP then calculated the cells in r²SCAN+rVV10 at one k-point, without spin. A learned potential proposes how the ions follow a strain or a field, and directions in which it slides are pinned. That can leave one cell's modulus a fifth too high. The moduli are Voigt's averages, an upper bound. Neighbours are counted within 1.32 times the cation's usual distance to its three nearest anions, and their means are over the cations. The mean bond length averages each kind of bond's median. The formation energy is from the elements' crystals and molecules, with no correction. The electrons' responses are plain r²SCAN's. The spectrum is of independent electrons on a finer mesh, with the empty bands raised by HSE06's shift. Tauc's line is fitted where α is 30,000 to 200,000 per cm, and no gap is given where it ends well below the cells' lowest transitions. The index is at 633 nm, from ε∞ in a finite field, with that spectrum's dispersion.", "check_against_measurements": {"summary": "Against measurements on dense films and bulk glasses of oxides and oxynitrides, this method's mean error, and its root-mean-square error in a change, were: density 1% low and 5% (45 cases); Young's modulus 18% low and 21% (29 cases); index 1% high and 3% (34 cases); dielectric constant κ 3% low and 37% (76 cases); Tauc gap 13% low and 23% (31 cases, and 1 with no value). Over amorphous materials of all sorts, they were 1% high and 2% for 50 bond lengths, and 1% high and 13% for 53 coordination numbers. No formation energy or thermal conductivity was compared.", "properties": {"density": {"bar": "met", "least_change_taken_as_resolved": "12%"}, "Young's modulus": {"bar": "missed, with an error in a change of 21% (23% among films), against a bar of 11% and 64% for predicting no change", "least_change_taken_as_resolved": "26%"}, "refractive index": {"bar": "missed, with an error in a change of 4.1% among films, against a bar of 3.5% and 19% for predicting no change", "least_change_taken_as_resolved": "7%"}, "dielectric constant κ": {"bar": "missed, with an error in a change of 37% (45% among films), against a bar of 15% and 90% for predicting no change", "least_change_taken_as_resolved": "57%"}, "Tauc gap": {"bar": "missed, with an error in a change of 23%, against a bar of 9% and 39% for predicting no change", "least_change_taken_as_resolved": "26%"}, "mean bond length": {"bar": "missed, with an error in a change of 2.7% among films, against a bar of 2% and 22% for predicting no change", "least_change_taken_as_resolved": "4%"}, "mean coordination number": {"bar": "missed, with an error in a change of 13% (15% among films), against a bar of 10% and 69% for predicting no change", "least_change_taken_as_resolved": "17%"}}}, "density_g_per_cm3": {"mean": 7.304, "standard_error": 0.082, "cells": 6}, "youngs_modulus_gpa": {"mean": 95.232, "standard_error": 3.647, "cells": 6}, "refractive_index": {"mean": 2.122, "standard_error": 0.01, "cells": 4}, "static_dielectric_constant": {"mean": 18.406, "standard_error": 0.796, "cells": 4}, "tauc_gap_ev": {"mean": 4.673, "standard_error": 0.023, "cells": 4}, "mean_coordination": {"mean": 5.75, "standard_error": 0.049, "cells": 6}, "mean_bond_length_angstrom": {"mean": 1.985, "standard_error": 0.004, "cells": 6}, "formation_energy_ev_per_atom": {"mean": -3.108, "standard_error": 0.002, "cells": 6}, "neighbours": {"O": {"Ta": {"number": 1.954, "median_distance_angstrom": 1.958}, "Zr": {"number": 0.423, "median_distance_angstrom": 2.107}}, "Ta": {"O": {"number": 5.646, "median_distance_angstrom": 1.958}}, "Zr": {"O": {"number": 6.286, "median_distance_angstrom": 2.107}}}, "spectrum": {"note": "Near and below the gap it includes the defect states that so fast a quench leaves.", "photon_energy_ev": [3.7, 4.2, 4.7, 5.2, 5.7, 6.2, 6.7, 7.2, 7.7], "epsilon_2": [0.0, 0.0, 0.041, 0.717, 2.479, 4.482, 5.691, 5.769, 5.358]}, "notes_on_the_results": {"remarks": ["HSE06's highest filled and lowest empty levels at Γ, which may be a defect's, lie 4.68, 4.71, 4.60, 4.67 eV apart in the cells. It puts the six levels on each side of the gap 1.06 eV further apart, on average, than r²SCAN does.", "Tauc's line is fitted to the cells' mean r²SCAN spectrum of independent electrons, raised by that much, where α is 30,000 to 200,000 cm⁻¹. α first reaches 10,000 cm⁻¹ at 4.85 eV and 100,000 cm⁻¹ at 5.35 eV.", "The cells' own indices are 2.137, 2.134, 2.092, 2.126, and those cells' mean density is 7.351 g/cm³."]}, "run_times": ["melt and quench on the learned potential PET-MAD-S 1.6 (with VASP's single points, to correct its pressure), 6 runs (96 to 99 atoms): 4,918 to 5,820 s each on 4 vCPUs (AMD EPYC).", "r²SCAN+rVV10 relaxation in VASP, 6 runs (96 to 99 atoms): 675 to 1,423 s each on 16 vCPUs (AMD EPYC, Intel Xeon).", "r²SCAN response to a field in VASP, 4 runs (96 to 99 atoms): 1,618 to 2,740 s each on 16 vCPUs (AMD EPYC, Intel Xeon).", "r²SCAN response to a field in VASP (again, by damped steps, as the Born charges had missed their sum rule) (99 atoms): 4,318 s on 16 vCPUs (AMD EPYC).", "r²SCAN+rVV10 force constants in VASP, 4 runs (96 to 99 atoms): 504 to 664 s each on 16 vCPUs (AMD EPYC, Intel Xeon).", "r²SCAN+rVV10 elastic constants in VASP, 6 runs (96 to 99 atoms): 1,121 to 1,458 s each on 16 vCPUs (AMD EPYC).", "HSE06 levels in VASP, 4 runs (96 to 99 atoms): 208 to 358 s each on 16 vCPUs (AMD EPYC, Intel Xeon).", "r²SCAN optical spectrum in VASP, 4 runs (96 to 99 atoms): 808 to 982 s each on 16 vCPUs (AMD EPYC, Intel Xeon)."]}